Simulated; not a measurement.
{"formula": "Mn2Al3", "space_group": "I4/mmm", "property": "magnetic moments under pressure", "method": {"name": "r²SCAN, from cells of slightly less and more volume with the shape and atoms relaxed, at 0 K", "program": "dft", "known_error": "In our tests of r²SCAN on three strongly magnetic metals, the net moment's fall with pressure was within 12% of the measured one in two of them, but three times too small in YFe₂, and in 29 crystals whose d ln m/d ln V was 1 or more, another meta-GGA found no magnetic order in half, and typically differed by a factor of two in the rest."}, "notes": ["r²SCAN can give V, Cr or Mn moments that are too large, or that the real metal lacks, and may then make it far too soft. In one test, on ten metals in which a third or more of the atoms were of those elements and had at least 1 μB, three bulk moduli were 24 to 43% below the measured ones, and the rest within 18%.", "The remaining notes are on the crystal's structure and ground state.", "r²SCAN can give a metal moments that are too large, or that the real one lacks, and can choose the wrong order.", "r²SCAN's large moments on Mn made several metals' volumes over 5% too large in our tests."], "caution": "The crystal's structure or ground state is in some doubt; see the notes after the results.", "values": {"log_moment_slope_with_log_volume": 0.84, "hydrostatic_bulk_modulus_GPa": 107}, "structure": {"cell": {"a": 2.774, "c": 18.455}, "sites": [["Mn", "4e", 0, 0, 0.4026], ["Al", "2a", 0, 0, 0], ["Al", "4e", 0, 0, 0.1927]], "relaxed_in": "r²SCAN", "starting_structure": "a calculated one from the Alexandria database"}, "ground_state": {"method": "r²SCAN", "program": "dft", "energy_above_hull_meV_per_atom": 35, "magnetic_order": "antiferromagnetic"}, "notes_on_the_results": {"notes": ["With 2% less and more volume (steps of 0.02 in ln V), and the shape and atoms relaxed, in the same magnetic order, the pressure changes by +2.23 and −2.06 GPa, which is a bulk modulus of 107 GPa. Each 1% of volume changes a by 0.30% and c by 0.39%.", "The integral of the spin density's size, which is 1.38 μB per atom, changes by −1.73% when squeezed and by +1.63% when stretched, so d ln m/d ln V is 0.84.", "The remaining notes are on the crystal's structure and ground state.", "The crystal's relaxation moved far from the starting structure."]}, "run_times": {"this_property": ["r²SCAN relaxation in a fixed cell, 5 runs (10 atoms, 676 k-points, spin-polarised): from 8 s (1 step) to 15 s (3 steps) on 16 vCPUs (AMD EPYC), summing to 56 s."]}}